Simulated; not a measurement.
{"formula": "BiCu3O2(SeO3)2Cl", "space_group": "Pmmn", "property": "electric field gradients and quadrupole couplings", "method": {"name": "r²SCAN+U+rVV10 (U = 3 eV on Cu)", "program": "dft", "known_error": "In our tests on 74 crystals, none a known magnet or with a U, 83 quadrupole couplings lay typically 10% from the measured ones, but small ones can be far off, and in four salts with nearly degenerate d orbitals Fe's Mössbauer splittings were mostly 1.6 to 3 times too large."}, "notes": ["The gradients are for atoms at rest. Vzz is the tensor's principal value of largest size. A coupling is the size of eQVzz/h, for the isotope's tabulated quadrupole moment Q (Stone, IAEA, INDC(NDS)-0833, 2021, and for Bi arXiv:2503.19488). A site's number counts its element's sites in the structure's order. The gradients are calculated with harder PAW data than usual, which can change the gradients at elements other than Bi by about a tenth.", "Spin–orbit coupling is left out, which can move the gradients at and beside Bi. In our tests it moved some heavy elements' by next to nothing, and Bi's in Bi₂Se₃ by over half.", "The gradients are those of the magnetic state, whose order, uneven filling of the orbitals or slight distortion can give a site a gradient or an asymmetry that the structure's symmetry forbids. Where it makes a site's atoms differ, the largest is given. An NQR line leaves out the hyperfine field of that order, which would split it.", "The remaining notes are on the crystal's structure and ground state.", "In our tests on ten oxides and oxychlorides of divalent Cu, the gap in r²SCAN with a U missed measured ones by 0.4 eV on average, and was from 1.0 too narrow to 0.4 too wide.", "r²SCAN+U+rVV10 can choose the wrong magnetic order, or give one to a crystal that really has none.", "Where Cu is beyond divalent, the gap and the moments can be false: r²SCAN with a U gave both to LaCuO₃, whose films are paramagnetic metals (Wang et al., arXiv:2504.07369, 2025)."], "caution": "Some of these results are doubtful; see the notes after them.", "structure": {"origin_choice": 2, "cell": {"a": 6.304, "b": 9.631, "c": 7.202}, "sites": [["Bi", "2a", 0.25, 0.25, 0.2463], ["Cu", "2a", 0.25, 0.25, 0.7924], ["Cu", "4c", 0, 0, 0], ["Se", "4e", 0.25, 0.5565, 0.6051], ["Cl", "2b", 0.25, 0.75, 0.1412], ["O", "4e", 0.25, 0.1135, 0.9903], ["O", "4e", 0.25, 0.1181, 0.5857], ["O", "8g", 0.0393, 0.5825, 0.7512]], "relaxed_in": "r²SCAN+U+rVV10 (U = 3 eV on Cu)", "starting_structure": "a measured one from the Crystallography Open Database"}, "values": {"sites": {"Bi": {"Vzz_1e21_V_per_m2": -36.9, "asymmetry": 0.83, "Vzz_axis": "along c", "isotope": "209Bi", "quadrupole_coupling_size_MHz": 377, "highest_NQR_line_MHz": 59.1}, "Cu1": {"Vzz_1e21_V_per_m2": -12.2, "asymmetry": 0.1, "isotope": "63Cu", "quadrupole_coupling_size_MHz": 64.9, "highest_NQR_line_MHz": 32.5}, "Cu2": {"Vzz_1e21_V_per_m2": -13.0, "asymmetry": 0.18, "isotope": "63Cu", "quadrupole_coupling_size_MHz": 69.4, "highest_NQR_line_MHz": 34.9}, "Se": {"Vzz_1e21_V_per_m2": -37.1, "asymmetry": 0.09}, "Cl": {"Vzz_1e21_V_per_m2": -4.66, "asymmetry": 0.05, "isotope": "35Cl", "quadrupole_coupling_size_MHz": 9.2, "highest_NQR_line_MHz": 4.6}, "O1": {"Vzz_1e21_V_per_m2": -1.29, "asymmetry": 0.11, "isotope": "17O", "quadrupole_coupling_size_MHz": 0.796, "highest_NQR_line_MHz": 0.238}, "O2": {"Vzz_1e21_V_per_m2": 13.9, "asymmetry": 0.3, "isotope": "17O", "quadrupole_coupling_size_MHz": 8.6, "highest_NQR_line_MHz": 2.54}, "O3": {"Vzz_1e21_V_per_m2": 13.5, "asymmetry": 0.42, "isotope": "17O", "quadrupole_coupling_size_MHz": 8.37, "highest_NQR_line_MHz": 2.43}}}, "ground_state": {"method": "r²SCAN+U+rVV10", "program": "dft", "energy_above_hull_meV_per_atom": 0, "magnetic_order": "ferromagnetic", "kind_of_order_is_decided_in_this_method": false}, "notes_on_the_results": {"notes": ["By Löwdin's projections, Bi's p orbital along the axis of Vzz holds 0.54 electrons, and the two across it 0.48 each on average. These counts move charge from anions to cations, so they compare only between sites with like neighbours, and to about 0.03 electron. In our tests an imbalance of under 0.2 electron followed the gradient poorly.", "Where the asymmetry is near 1, Vzz's sign and axis say little.", "The remaining notes are on the crystal's structure and ground state.", "The magnetic order is undecided, since the lowest states are too close to rank with confidence.", "The electrons with a U may settle in several states, and this is the lowest that a search found in this cell."]}, "run_times": {"this_property": ["r²SCAN+U+rVV10 single point with electric field gradients (30 atoms, 96 k-points, spin-polarised, 800 eV cutoff): 2.4 min on 16 vCPUs (AMD EPYC).", "r²SCAN+U+rVV10 single point (30 atoms, 96 k-points, spin-polarised): 83 s on 16 vCPUs (AMD EPYC).", "Together these used 60 vCPU-minutes."]}}